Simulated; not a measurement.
{"formula": "PdS2", "space_group": "Pbca", "property": "relaxed structure and ground state", "method": {"name": "revPBE+D3", "program": "dft", "in_general": "The crystal is relaxed with density functional theory in a plane-wave PAW code, using revPBE+D3, with spin. That is revPBE, a GGA functional, with the D3(BJ) correction for dispersion forces. DFT starts from a learned potential's guess (PET-MAD or PET-OMat) where that lies near the starting structure, and from the starting structure too where the guess goes far. A few collinear magnetic orders are tried wherever a moment survives, and the relaxation keeps the starting symmetry unless such an order lowers it. All this is at 0 K, for perfectly ordered crystals, without zero-point energy, spin–orbit coupling or a Hubbard U."}, "structure": {"cell": {"a": 5.604, "b": 5.637, "c": 6.46}, "sites": [["Pd", "4a", 0, 0, 0], ["S", "8c", 0.1031, 0.1062, 0.4067]], "relaxed_in": "revPBE+D3", "starting_structure": "a measured one from the Crystallography Open Database", "before_relaxation": {"space_group": "Pbca", "cell": {"a": 5.46, "b": 5.541, "c": 7.531}, "sites": [["Pd", "4a", 0, 0, 0], ["S", "8c", 0.107, 0.112, 0.425]]}}, "values": {"volume_Å3_per_atom": 17.01, "density_g_per_cm3": 5.55, "formation_energy_eV_per_atom": -0.309, "band_gap_eV": 0.0, "magnetic_order": "none"}, "measured": ["Measured at an unlisted temperature: a = 5.460 Å, b = 5.541 Å and c = 7.531 Å (Grønvold and Røst, Acta Crystallographica 10, 329, 1957; COD 2310589). The relaxed volume is 10.4% smaller. In the measured cell, the relaxed fractional coordinates put every atom within 0.15 Å of its measured place."], "notes_on_the_results": {"notes": ["Relaxed PdS₂: space group Pbca, 12 atoms in the primitive cell, 17.01 Å³ per atom, 5.55 g/cm³", "Neighbours: Pd has 6 S (2 at 2.37, 2 at 2.38 and 2 at 2.76 Å). S has 1 S at 2.06 Å and 3 Pd (1 at 2.37, 1 at 2.38 and 1 at 2.76 Å). The shortest Pd–Pd distance is 3.97 Å.", "The strongest bonds, judged by their lengths, began as layers and now form a three-dimensional network. A bond that joins them, Pd–S, has shortened from 3.31 to 2.76 Å.", "Formation energy: −0.309 eV per atom, from fcc Pd (space group Fm-3m) and orthorhombic S₈ (space group Fddd).", "Magnetism: no moments. No lower state came from starting with parallel spins.", "Band gap (revPBE+D3): none, so it is a metal. The density of states at the Fermi level, averaged over about 0.1 eV, is 0.32 per eV per atom."]}, "run_times": {"this_calculation": ["revPBE+D3 single point, 5 runs (12 atoms): from 5 s (150 k-points, light settings) to 15 s (150 k-points, spin-polarised, light settings) on 4 vCPUs (AMD EPYC), summing to 47 s.", "revPBE+D3 relaxation (12 atoms, 72 k-points, 13 steps): 59 s on 4 vCPUs (AMD EPYC).", "revPBE+D3 relaxation, 2 runs (12 atoms): 22 s (490 k-points, 7 steps) and 28 s (200 k-points, 17 steps) on 16 vCPUs (AMD EPYC).", "revPBE+D3 single point with band energies (12 atoms, 200 k-points, bands at 210 k-points): 6 s on 16 vCPUs (AMD EPYC).", "s-dftd3, D3 dispersion energies at several volumes (12 atoms): 1 s on 4 vCPUs (Intel Xeon).", "Together these used 22 vCPU-minutes."]}}